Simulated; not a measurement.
{"series": "Loss of OMe from MEt(OMe)3 as a radical, in the gas", "what_changes": "the central atom, M", "about": "These values are gathered from the members' own records, and the series may have further members that aren't given here. A pair of members is compared in the methods that have both. The methods disagree on it if two put it in opposite orders, each by more than any stated margin, and it's otherwise too close to tell if one is within that margin. Signs are counted likewise. A percentage is null where the mean size is within the margin. Agreement between methods doesn't show that they're right.", "quantities": [{"quantity": "the reaction's enthalpy at 298 K, in kJ/mol", "methods_and_checks": [{"for": ["TiEt(OMe)3", "ZrEt(OMe)3", "HfEt(OMe)3"], "about": "Single points, in Gaussian bases, on PBE0-D3(BJ) structures, with shared vibrational and spin–orbit terms. CCSD(T) is in a triple-zeta basis, with MP2's correction to quadruple zeta. A member may never have been made. The check that follows covers only the members that are marked as within it. On 30 measured transition metals' bond enthalpies (nearly all to F, Cl or methyl, and none of them to Zr or Hf), ωB97M-V is off by a mean of 18 kJ/mol (4.8%), and passes the marks that were set beforehand."}, {"for": ["SiEt(OMe)3"], "about": "Single points, in Gaussian bases, on PBE0-D3(BJ) structures, with shared vibrational and spin–orbit terms. CCSD(T) is in a triple-zeta basis, with MP2's correction to quadruple zeta. A member may never have been made. The check that follows covers only the members that are marked as within it. On 36 measured main-group bond enthalpies (nearly all to H, halogens or alkyls, and none of them to Ga or In), ωB97M-V is off by a mean of 10 kJ/mol (3.1%), and passes the marks that were set beforehand."}], "members": [{"member": "TiEt(OMe)3", "note": "ωB97M-V's reaction energy is 31 kJ/mol below CCSD(T)'s 457 (both electronic), so the main value is unsure.", "ωB97M-V": 410.2, "PBE0-D3(BJ)": 408.9, "r²SCAN-D4": 429.3, "ωB97M(2)": 432.0, "CCSD(T)": 441.4}, {"member": "ZrEt(OMe)3", "ωB97M-V": 487.7, "PBE0-D3(BJ)": 467.0, "r²SCAN-D4": 462.3, "ωB97M(2)": 494.0, "CCSD(T)": 498.3}, {"member": "HfEt(OMe)3", "ωB97M-V": 511.3, "PBE0-D3(BJ)": 490.7, "r²SCAN-D4": 489.1, "ωB97M(2)": 516.1, "CCSD(T)": 527.3}, {"member": "SiEt(OMe)3", "ωB97M-V": 510.6, "PBE0-D3(BJ)": 477.6, "r²SCAN-D4": 472.8, "ωB97M(2)": 511.4, "CCSD(T)": 515.7}], "agreement": {"margin": 4.0, "all methods": {"on_each_member's_sign": {"agree": 4, "disagree": 0}, "on_each_pair's_order": {"agree": 5, "disagree": 0, "too_close_to_tell": 1}}, "PBE0-D3(BJ) against ωB97M-V": {"on_each_member's_sign": {"agree": 4, "disagree": 0}, "on_each_pair's_order": {"agree": 5, "disagree": 0, "too_close_to_tell": 1}, "mean_difference": -18.9, "mean_absolute_difference_as_percent_of_the_mean_size": 3.9, "mean_absolute_difference_in_changes_between_members_as_percent_of_their_mean_size": 29.2}, "r²SCAN-D4 against ωB97M-V": {"on_each_member's_sign": {"agree": 4, "disagree": 0}, "on_each_pair's_order": {"agree": 5, "disagree": 0, "too_close_to_tell": 1}, "mean_difference": -16.6, "mean_absolute_difference_as_percent_of_the_mean_size": 5.4, "mean_absolute_difference_in_changes_between_members_as_percent_of_their_mean_size": 53.3}, "ωB97M(2) against ωB97M-V": {"on_each_member's_sign": {"agree": 4, "disagree": 0}, "on_each_pair's_order": {"agree": 5, "disagree": 0, "too_close_to_tell": 1}, "mean_difference": 8.42, "mean_absolute_difference_as_percent_of_the_mean_size": 1.8, "mean_absolute_difference_in_changes_between_members_as_percent_of_their_mean_size": 19.8}, "CCSD(T) against ωB97M-V": {"on_each_member's_sign": {"agree": 4, "disagree": 0}, "on_each_pair's_order": {"agree": 5, "disagree": 0, "too_close_to_tell": 1}, "mean_difference": 15.7, "mean_absolute_difference_as_percent_of_the_mean_size": 3.3, "mean_absolute_difference_in_changes_between_members_as_percent_of_their_mean_size": 25.7}}}, {"quantity": "the length of the bond that breaks, in Å", "methods_and_checks": ["Relaxed in PBE0-D3(BJ), in the DFT code. On 33 measured gas-phase bond lengths, PBE0-D3(BJ) is off by a mean of 0.009 Å (0.5%), and passes the marks that were set beforehand."], "members": [{"member": "TiEt(OMe)3", "PBE0-D3(BJ)": 1.782}, {"member": "ZrEt(OMe)3", "PBE0-D3(BJ)": 1.922}, {"member": "HfEt(OMe)3", "PBE0-D3(BJ)": 1.911}, {"member": "SiEt(OMe)3", "PBE0-D3(BJ)": 1.642}]}]}